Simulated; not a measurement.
{"stack_from_the_bottom_up": "IrAl(110) | about 7.5 F atoms per nm² | IrAl(110)", "subject": "The electrical resistance and the adhesion of a join that holds foreign atoms, such as an etch, a precursor or the air leaves, as at the floor of a via in a chip's wiring.", "series": ["Conductors on both sides of about 7.5 F atoms per nm² (what changes is the conductor)", "About 7.5 foreign atoms per nm² between two crystals of IrAl(110) (what changes is their element)"], "method": {"structure": "Plane-wave PAW r²SCAN in our DFT code, at 0 K, with a smooth cutoff centred on 570 eV and no spin–orbit coupling. The slab has 109 atoms and 63 Å², with vacuum beyond it and a dipole correction. Its crystals share one plane lattice, at which each bulk was relaxed along the normal. Each lead's outer planes keep that bulk's spacing, and the upper ones move as one block. The rest was relaxed with 12 k-points in the plane and 0.2 eV of Gaussian smearing, without spin.", "search": "The learned potentials PET-MAD-XS and PET-MAD proposed forms, in 1,980 relaxations and short anneals. Those varied each crystal's translation and twin, the foreign atoms' places, those of a compound's unlike atoms, and the number of each lead's atoms at its face (by whole formula units), which come from or go to its bulk. The first, independent searches ended 0.00, 0.04, 0.06 and 0.18 J/m² over PET-MAD's lowest, and others went on from their forms, so a lower one may well exist. r²SCAN relaxed 14 forms, and the lowest that kept both leads' crystals whole is given. The faces, their orientation and the repeat were chosen, and the foreign atoms were kept at the join and from forming a gas's molecules, so their loss wasn't tried.", "resistance": "Landauer transmission at zero bias between two semi-infinite perfect crystals, from plane-wave PAW DFT in our DFT code, in r²SCAN, PBEsol, LAK (the meta-GGA of Lebeda, Aschebrock and Kümmel) and PBEsol+SOC (with spin–orbit coupling), all on one structure. The junction's potential comes from a slab of 209 atoms, with about 15 Å or more of each crystal, k-points that span 38 Å or more, a Gaussian smearing of 0.1 eV and no search for lower electronic states. Each crystal's potential comes from a bulk run of its own. The plane waves fade out smoothly around 570 eV in r²SCAN, 510 eV in PBEsol, 570 eV in LAK and 510 eV in PBEsol+SOC. The conductance per area, G, is averaged over the electrons' energies at 300 K, with the atoms at rest, and is summed over 86 inequivalent k-points in r²SCAN, on a fixed mesh of 14×12. With G₁ and G₂ the perfect crystals' ballistic conductances, the specific resistance is 1/G − (1/G₁ + 1/G₂)/2, a formula that takes the arriving electrons' directions to be randomised. 1 fΩ m² is 10⁻¹⁵ Ω m².", "adhesion": "The work of separation is the least that was found for a cut at the join, with the foreign atoms free to take any place on either face, so a fast crack may need more. The leads' atoms only relax after each such move, though that can rebuild a face. None comes from or goes to the bulk on parting, so the faces keep any vacancies of the join. The potentials relaxed 1,232 partings, and r²SCAN their best 6. Those came from two independent searches, whose works differed by 0.09 J/m² (3.8%). They tried other places for the foreign atoms only in cuts that ran among them or within about a plane of the nearest, though then from any depth, and only relaxed the other cuts. Each half keeps the stack's plane lattice, and was shaken and relaxed by r²SCAN, with no other search for reconstructions. The energies are single points with 26 k-points and 0.15 eV of smearing, extrapolated to none, each with a search for lower electronic states, which tries other magnetic orders in r²SCAN only. PBEsol and RPBE use r²SCAN's structures, scaled evenly to their own mean volume of the two leads."}, "checks_and_errors": {"resistance": "This method missed its lab check. On sharp joins of 27 pairs of elemental metals, the main method differed from the resistances measured in cold, mostly sputtered multilayers by a factor of 1.8 on average, with 16 too high, and several off by over threefold. A magnet counted by a quarter of the sum of its two spins' resistances. Without the 4 pairs that mix most in those samples the mean factor was 1.6. Where two pairs' measurements differ by over 75%, it ordered them rightly 83% of the time. Through a layer of h-BN it was many orders of magnitude under the one measurement, whose transferred sheet may not have been in clean contact. We found no usable measurement for a conducting liner, a residue or a compound's join. As a second code, SIESTA with TBtrans repeated 88 of our smaller junctions in PBEsol, on the same structures and by the same formula. Of those, 53 had a liner or residue, and 81 were drawn at random. It gave no result on 2 more. It hadn't finished 2 more. Our DFT code's whole resistance differed from SIESTA's by a median 1.9%, and by at most 17%.", "adhesion": "Works of adhesion missed our lab check, on 12 similar pairs, nearly all with Cu. Clean cells at 0 K differed from the measurements, most of which were made hot, by 99% of their size on average (10 too high).", "our_tests_of_these_stacks": "In 12 stacks, longer leads with refined k-points moved the resistance by under 4%, but by 9% through graphene. In eight, denser k-points moved the work by under 1%. The structure is far less sure. Nearly tied forms have differed twofold in resistance. In ten such joins a repeat of 1.6 to 2 times the area, with nearly the same amount, changed the resistance by a median 11% and by up to 33%. It changed the work by a median 11% and by up to 43%, except that the weakest join's doubled. Those changes include any misses of the searches. In 12 drawn at random, a search of twice the effort from another seed ended over 0.01 J/m² lower twice and higher twice, by up to 0.09 J/m² (about 4% of a typical work). ", "limits": "A join with foreign atoms is in the lowest form that was found with the conductors' faces free to rearrange, and not as a process would leave it. Leads of one conductor are aligned or twinned, so their clean join has no ordinary grain boundary and little or no resistance, whereas two conductors' has its own. The repeat is too small for wide islands. Semilocal functionals can make an oxide or a halide conduct too well."}, "layers_in_r²SCAN": {"lower IrAl": {"crystal": "CsCl type", "surface_cells": 5, "principal_strains_in_the_plane_percent": [0.0, 0.0], "strain_along_the_normal_percent": 0.0}, "F": {"atoms": {"F": 5}, "atoms_per_nm2": 7.9, "range_of_their_heights_A": 1.75}, "upper IrAl": {"crystal": "CsCl type", "surface_cells": 5, "principal_strains_in_the_plane_percent": [0.0, 0.0], "strain_along_the_normal_percent": 0.0, "least_angle_between_its_closest_rows_and_those_of_the_crystal_below_deg": 0}, "the_conductor's_atoms_at_the_join_beyond_two_perfect_faces": 4}, "resistance": {"by_method": {"r²SCAN": {"specific_resistance_fOhm_m2": 11.6, "conductance_per_fOhm_m2": 0.06742, "perfect_crystal's_ballistic_conductance_per_fOhm_m2": 0.308, "percent_of_channels_reflected": 78.1, "change_in_the_resistance_on_every_other_k_point_percent": 2.2}, "PBEsol": {"specific_resistance_fOhm_m2": 10.9, "conductance_per_fOhm_m2": 0.07152, "perfect_crystal's_ballistic_conductance_per_fOhm_m2": 0.321, "percent_of_channels_reflected": 77.7, "change_in_the_resistance_on_every_other_k_point_percent": 4.8}, "LAK": {"specific_resistance_fOhm_m2": 14.1, "conductance_per_fOhm_m2": 0.05654, "perfect_crystal's_ballistic_conductance_per_fOhm_m2": 0.282, "percent_of_channels_reflected": 80.0, "change_in_the_resistance_on_every_other_k_point_percent": 0.5}, "PBEsol+SOC": {"specific_resistance_fOhm_m2": 11.1, "conductance_per_fOhm_m2": 0.06957, "perfect_crystal's_ballistic_conductance_per_fOhm_m2": 0.301, "percent_of_channels_reflected": 76.9, "change_in_the_resistance_on_every_other_k_point_percent": -1.1}}, "range_across_methods_as_percent_of_their_mean": 27.5, "what_it_adds_to_a_via_of_10_by_10_nm_in_r²SCAN_ohm": 116}, "adhesion": {"the weakest cut": {"work_of_separation_J_m2": {"r²SCAN": 2.5, "PBEsol": 2.62, "RPBE": 1.74}, "F_atoms_on_each_half": {"lower": 1, "upper": 4}, "outer_layers_of_each_relaxed_half_ending_at_its_face": {"lower": "5 Al + 5 Ir / 5 Ir + 4 Al / 1 F", "upper": "5 Al + 5 Ir / 3 Al + 2 Ir + 1 F / 3 F"}, "work_functions_of_the_parted_faces_in_r²SCAN_eV": {"lower half": 5.09, "upper half": 6.26}}}, "other_low_forms": [{"r²SCAN_energy_over_the_given_form_J_m2": 0.032, "r²SCAN_specific_resistance_fOhm_m2": 9.81}, {"r²SCAN_energy_over_the_given_form_J_m2": 0.036, "r²SCAN_specific_resistance_fOhm_m2": 8.69}], "with_copper_for_comparison": {"Cu(111) | about 7.5 F atoms per nm² | Cu(111)": {"specific_resistance_fOhm_m2": {"r²SCAN": 1.11, "PBEsol": 1.05, "LAK": 1.14}, "work_of_separation_J_m2": {"r²SCAN": 1.47, "PBEsol": 1.47, "RPBE": 0.62}, "notes": ["On parting, 1 Cu of the leads moved by over 1 Å (up to 2.7), and the work includes whatever that rebuilding gains."]}}, "bonds_and_charges_in_r²SCAN": {"F": {"its_atoms": {"F": {"atoms": 5, "mean_bader_charge_e": -0.98}}, "their_neighbours": {"F-F": {"shortest_A": 2.29}, "F-Al": {"shortest_A": 1.81, "within_2.14_A": {"for_each_atom": 2.0, "mean_A": 1.87}}, "F-Ir": {"shortest_A": 3.0}}, "the_leads'_atoms_within_its_range_of_heights": {"Al": {"atoms": 2, "mean_bader_charge_e": 2.29}, "Ir": {"atoms": 1, "mean_bader_charge_e": -0.79}}, "the_leads'_atoms_that_it_touches_beyond_that_range": {"Al": {"atoms": 5, "mean_bader_charge_e": 2.34}}}, "the leads' deeper relaxed planes": {"lower IrAl": {"Al": {"atoms": 10, "mean_bader_charge_e": 2.3}, "Ir": {"atoms": 10, "mean_bader_charge_e": -2.31}}, "upper IrAl": {"Ir": {"atoms": 10, "mean_bader_charge_e": -2.23}, "Al": {"atoms": 10, "mean_bader_charge_e": 2.32}}}, "net_bader_charge_e_per_nm2": {"F": -7.7}}, "notes": ["From the bottom up, the repeat's layers of atoms around the F are 5 Al + 5 Ir / 4 Al + 4 Ir + 1 F / 4 F + 3 Al + 3 Ir (over 1.3 Å) / 5 Al + 5 Ir, with 2.1, 1.8 and 2.4 Å between their mean heights. The plane there that the fewest bonds between the leads' atoms cross has 57% as many as in the lower crystal, counting a bond as fading from 2.67 to 2.98 Å.", "On parting, 2 Ir of the leads moved by over 1 Å (up to 3.8), and the work includes whatever that rebuilding gains."], "structure": {"about": "The relaxed slab. Its first 20 atoms and its next 20 are perfect crystal, which the lower and the upper lead continue.", "cell_A": [[7.3328, 0.0, 0.0], [2.4443, 8.6418, 0.0], [0.0, 0.0, 35.0]], "atoms_A": [["Al", 7.333, 2.593, 8.617], ["Al", 2.444, 6.049, 8.617], ["Al", 2.444, 0.864, 8.617], ["Al", 4.889, 4.321, 8.617], ["Al", 7.333, 7.778, 8.617], ["Ir", 4.889, 1.728, 8.617], ["Ir", 7.333, 5.185, 8.617], ["Ir", 0.0, 0.0, 8.617], ["Ir", 2.444, 3.457, 8.617], ["Ir", 4.889, 6.913, 8.617], ["Al", 6.111, 0.864, 6.5], ["Al", 1.222, 4.321, 6.5], ["Al", 3.666, 7.778, 6.5], ["Al", 3.666, 2.593, 6.5], ["Al", 6.111, 6.049, 6.5], ["Ir", 3.666, 0.0, 6.5], ["Ir", 6.111, 3.457, 6.5], ["Ir", 8.555, 6.913, 6.5], ["Ir", 1.222, 1.728, 6.5], ["Ir", 3.666, 5.185, 6.5], ["Ir", 2.043, 3.137, 25.616], ["Ir", 9.375, 8.322, 25.616], ["Ir", 6.931, 4.866, 25.616], ["Ir", 4.487, 1.409, 25.616], ["Ir", 4.487, 6.594, 25.616], ["Al", 6.931, 2.273, 25.616], ["Al", 6.931, 7.458, 25.616], ["Al", 4.487, 4.002, 25.616], ["Al", 2.043, 0.545, 25.616], ["Al", 2.043, 5.73, 25.616], ["Ir", 0.82, 1.409, 27.732], ["Ir", 8.153, 6.594, 27.732], ["Ir", 5.709, 3.137, 27.732], ["Ir", 5.709, 8.322, 27.732], ["Ir", 3.265, 4.866, 27.732], ["Al", 5.709, 0.545, 27.732], ["Al", 5.709, 5.73, 27.732], ["Al", 3.265, 2.273, 27.732], ["Al", 3.265, 7.458, 27.732], ["Al", 8.153, 4.002, 27.732], ["Al", 3.539, 7.739, 15.116], ["Al", 7.004, 2.249, 17.098], ["Al", 5.932, 5.957, 14.978], ["Al", 2.491, 5.837, 17.127], ["Al", 8.547, 4.355, 14.957], ["Ir", 8.418, 6.942, 14.94], ["Ir", 1.366, 1.658, 14.718], ["Ir", 6.049, 8.589, 14.912], ["Ir", 6.17, 1.031, 15.075], ["Al", 2.46, 6.014, 12.99], ["Al", 2.475, 0.801, 12.754], ["Al", 4.847, 4.302, 12.917], ["Al", 7.322, 7.761, 12.83], ["Al", 7.205, 2.626, 12.984], ["Ir", 7.292, 5.162, 12.87], ["Ir", -0.005, -0.006, 12.782], ["Ir", 2.453, 3.443, 12.862], ["Ir", 4.856, 6.871, 12.842], ["Ir", 4.879, 1.692, 12.787], ["Al", 1.223, 4.313, 10.766], ["Al", 3.664, 7.761, 10.717], ["Al", 3.655, 2.599, 10.725], ["Al", 6.107, 6.044, 10.739], ["Al", 6.114, 0.858, 10.712], ["Ir", 6.113, 3.462, 10.736], ["Ir", 8.557, 6.898, 10.723], ["Ir", 1.208, 1.725, 10.703], ["Ir", 3.659, 5.181, 10.738], ["Ir", 3.667, -0.008, 10.678], ["Ir", 5.716, 8.319, 19.287], ["Ir", 3.218, 4.888, 19.359], ["Ir", 0.811, 1.388, 19.298], ["Ir", 8.124, 6.554, 19.293], ["Ir", 5.727, 3.116, 19.282], ["Al", 3.373, 7.418, 19.212], ["Al", 8.136, 4.005, 19.274], ["Al", 5.689, 0.536, 19.333], ["Al", 5.669, 5.677, 19.149], ["Al", 3.186, 2.38, 18.971], ["Ir", 4.503, 6.607, 21.424], ["Ir", 2.037, 3.109, 21.413], ["Ir", 9.386, 8.33, 21.434], ["Ir", 6.92, 4.869, 21.406], ["Ir", 4.472, 1.408, 21.44], ["Al", 2.038, 5.733, 21.377], ["Al", 6.909, 2.285, 21.361], ["Al", 6.933, 7.456, 21.353], ["Al", 4.488, 3.984, 21.351], ["Al", 2.053, 0.547, 21.364], ["Ir", 3.266, 4.864, 23.496], ["Ir", 0.817, 1.408, 23.517], ["Ir", 8.153, 6.591, 23.502], ["Ir", 5.71, 3.145, 23.507], ["Ir", 5.71, 8.321, 23.519], ["Al", 8.154, 3.997, 23.497], ["Al", 5.705, 0.548, 23.509], ["Al", 5.71, 5.731, 23.512], ["Al", 3.258, 2.275, 23.517], ["Al", 3.271, 7.456, 23.515], ["F", 6.081, 5.807, 16.815], ["Al", 3.988, 2.563, 15.079], ["Ir", 1.972, 0.777, 16.955], ["Ir", 9.351, 8.272, 17.331], ["Al", 6.928, 7.433, 17.11], ["F", 4.959, 4.213, 15.065], ["F", 7.453, 3.84, 16.363], ["Ir", 4.558, 1.301, 17.18], ["F", 2.524, 4.239, 16.24], ["F", 3.959, 6.199, 16.041]]}, "run_times": ["r²SCAN relaxation of a bulk crystal, in our DFT code (2 atoms): 9 s on 16 vCPUs (AMD EPYC).", "r²SCAN relaxation of the bulk crystals on their common plane lattice, in our DFT code (2 atoms): 13 s on 16 vCPUs (Intel Xeon).", "search for the stack's forms with the learned potentials PET-MAD-XS and PET-MAD, 7 runs (109 atoms): 1,015 to 3,003 s each on 16 vCPUs (AMD EPYC, Intel Xeon).", "r²SCAN relaxation of the stack, in our DFT code, 14 runs (105 to 111 atoms): 299 to 1,269 s each on 16 vCPUs (AMD EPYC, Intel Xeon).", "r²SCAN single point of a strained bulk crystal, in our DFT code (2 atoms): 19 s on 16 vCPUs (AMD EPYC).", "r²SCAN single point, in our DFT code, 3 runs (109 atoms): 628 to 1,852 s each on 32 vCPUs (AMD EPYC, Intel Xeon).", "search for the weakest cut with the learned potentials PET-MAD-XS and PET-MAD, 2 runs (109 atoms): 434 to 509 s each on 16 vCPUs (AMD EPYC).", "r²SCAN relaxation of one of the parted halves, in our DFT code, 12 runs (50 to 59 atoms): 74 to 290 s each on 16 vCPUs (AMD EPYC, Intel Xeon).", "r²SCAN single point, in our DFT code, 2 runs (50 to 59 atoms): 1,261 to 1,531 s each on 16 vCPUs (Intel Xeon).", "PBEsol relaxation of a bulk crystal, in our DFT code (2 atoms): 21 s on 16 vCPUs (Intel Xeon).", "PBEsol single point, in our DFT code, 2 runs (50 to 59 atoms): 224 to 238 s each on 16 vCPUs (AMD EPYC).", "RPBE relaxation of a bulk crystal, in our DFT code (2 atoms): 15 s on 16 vCPUs (AMD EPYC).", "RPBE single point, in our DFT code, 2 runs (50 to 59 atoms): 251 to 476 s each on 16 vCPUs (AMD EPYC, Intel Xeon).", "PBEsol single point, in our DFT code (109 atoms): 242 s on 32 vCPUs (AMD EPYC).", "RPBE single point, in our DFT code (109 atoms): 544 s on 32 vCPUs (Intel Xeon).", "r²SCAN transmission in our DFT code, 3 runs (209 atoms): 1,562 to 2,229 s each on 32 vCPUs (Intel Xeon).", "PBEsol transmission in our DFT code (209 atoms): 826 s on 32 vCPUs (AMD EPYC).", "LAK transmission in our DFT code (209 atoms): 1,282 s on 32 vCPUs (AMD EPYC).", "PBEsol+SOC transmission in our DFT code (209 atoms): 399 s on one H100."]}